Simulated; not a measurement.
{"property": "core-level binding energies and their shifts (XPS)", "surface": "bare θ-TaN(0001), ending in Ta", "species": "SiMe2(NMe2)2 (bis(dimethylamino)dimethylsilane), after a reaction on the surface. It is split into C4H12NSi (bonded to the surface's Ta) and C2H6N (bonded to the surface's Ta). Within the adsorbate 1 Si–N bond opened.", "structure_from": "r²SCAN+rVV10 in our DFT code relaxed it, after a search with a learned potential. That search was for the whole adsorbate and met this product on the way, so other products may lie lower, and the barrier to it wasn't calculated. In that functional it lies at -3.48 eV from the clean slab and the free adsorbate.", "slab": "The slab was cut from the bulk crystal, with 7 atomic layers, and Ta outermost on both sides. The lowest 3 are held at the bulk's places. Here its cell has 48 Ta, 38 N, Si, 6 C and 18 H in all, on 0.89 nm², which makes 1.12 of the added species per nm². θ-TaN has the structure of WC, and isn't the usual hexagonal phase, ε. Barrier films are mostly cubic or amorphous. The clean face is metastable, as a rearranged form of a slab of 84 atoms lies about 2.9 eV lower in r²SCAN+rVV10.", "definition": "A binding energy is the energy that takes one electron out of that atom's core shell, with the other electrons relaxed and the nuclei held, as in the main line of an X-ray photoelectron spectrum (XPS). It counts from the Fermi level. For a shift from a gas, the clean face's work function is added. A shift is this line less the other, so that a positive one is a higher binding energy. Its initial-state part is the change in the depth of the shell's Kohn–Sham level without a hole, and its final-state part is the rest, which is negative where the hole is better screened. Satellites, multiplets and vibrations are left out.", "method": "Plane-wave PAW DFT in VASP 6.6.1, in r²SCAN, RPBE and PBEsol, all on that one structure, with a cutoff of 450 eV, real-space projectors, Gaussian smearing of 0.15 eV, a shifted 3×3 mesh, and the Coulomb kernel cut off across the vacuum. The PAW files are Ta_pv, N_GW, Si_GW, C and H. Each energy is the difference of two self-consistent total energies, with and without the hole (ΔSCF). The hole is spherical and has no spin, and the rest of the core is frozen. The runs have no spin. The electron goes to the Fermi level. Our own classical correction, for a charge and its mirror image with the calculated dipole, takes out the repulsion of the hole's periodic images. Charges are Bader's, from critic2, and count the hole's own. They're only a rough guide to a shift, since a hole makes its atom's basin swell, and the border between two atoms of one element moves easily. So a species' gain of Bader electrons overstates what the hole draws from the slab, most of all where its atom is bonded to the surface. A bond here is a distance within about 0.4 Å of the sum of two covalent radii. For H that is 0.3 Å, so a line's fragment may be named without an H that bridges to the surface.", "scale": "The calculation gives only differences, so each functional is made to match one measured line of each element, which no shift depends on: Si 2p3/2 at 107.1 eV in SiH4 gas (our estimate from the 107.3 eV that Ozaki et al., 2016 give for Si 2p, which we take for the doublet's centre); N 1s at 405.52 eV in NH3 gas (as given by Jana and Herbert, 2023); C 1s at 290.84 eV in CH4 gas (as given by Wang and Chong, 2025); Ta 4f7/2 at 21.6 eV from the Fermi level in tantalum (as given by the X-Ray Data Booklet).", "known_errors": "Our lab check was on faces of metals, clean and with atoms or small molecules. r²SCAN missed 19 measured shifts of the substrate's own top atoms by 0.07 eV on average, or 20% of their mean size (RPBE by 0.06 eV and PBEsol by 0.06 eV), and by 0.1 at most, and had the right sign in 15 of the 15 of 0.2 eV or more. It missed 34 binding energies by 0.20 eV on average, or 0.05% (RPBE by 0.26 eV and PBEsol by 0.27 eV), and by 0.7 at most. In a change of those from one species or surface to another it missed by 0.29 eV, or 23% of the changes' mean size. That met our own marks. It had no case like this one, with such a species on this sort of substrate, so these values' errors may be larger. The scale of Ta is set in a metallic crystal, and carries over to other materials less well. On such scales r²SCAN's binding energies of gases were off from measurements by -0.1 to +0.1 eV for Sn, -1.2 to -0.3 eV for Ti, -1.1 to -0.3 eV for Cr, +0.3 to +0.4 eV for Fe and +0.2 to +0.9 eV for Co (at most 0.3%), and no other element was tested. A distance between such a line and another element's has that error too, and shifts between like compounds should be surer. On the molecules by which we chose the PAW files, r²SCAN's shifts differed on average from those of all-electron PySCF, whose whole core relaxes, by 0.18 eV for Si (7%; 6 molecules; 0.11 eV in the final-state part alone), 0.04 eV for N (1%; 8 molecules; 0.02 eV in the final-state part alone), 0.05 eV for C (1%; 10 molecules; 0.03 eV in the final-state part alone) and 0.19 eV for Ta (6%; 3 molecules; 0.07 eV in the final-state part alone). In tests on Al, Cu or Ru, a line moved by 0.02 eV on average and 0.07 at most with the holes twice as far apart, at the same coverage (6 holes, in PBEsol); by 0.01 eV on average and 0.02 at most with a finer k-mesh (6 holes, in PBEsol); by 0.04 eV on average and 0.14 at most with a cutoff of 600 eV and exact projectors (6 holes, in r²SCAN). At the top of a tall species the holes' distance moved one by 0.11 eV. No thicker slab of a metal was tested. No shift of a surface species from a free molecule was checked against measurements, and such a one also has the error of the face's vacuum level. The lines are for this coverage, and include the field of the species in the other cells. In three PBEsol tests outside metals, a quarter of the coverage moved a line by 0.14 to 0.37 eV, or 14 to 27% of the species' change to the vacuum level. A line also depends on its structure: bonds 0.02 Å shorter moved one molecule's Hf 4f by 0.22 eV.", "substrate": {"about": "Its own lines are of a hole in a supercell of 128 atoms of the bulk crystal, at the slab's calculated lattice. The scales' crystals have lattices of their own, so even a pure metal's line can differ a little from the one that sets its scale.", "binding_energy_eV": {"Ta 4f7/2": {"r²SCAN": 23.52, "RPBE": 23.37, "PBEsol": 23.3}, "N 1s": {"r²SCAN": 397.9, "RPBE": 398.02, "PBEsol": 398.23}}, "clean_face's_work_function_eV": {"r²SCAN": 5.14, "RPBE": 4.93, "PBEsol": 5.16}, "work_function_with_the_species_in_r²SCAN_eV": 3.1}, "lines": [{"line": "Si 2p3/2", "atom": "Si1", "which_is": "Si in C4H12NSi, bonded to N and 2 C, and to 2 Ta of the surface", "atoms_like_it_with_itself": 1, "bond_lengths_ang": {"N": [1.85], "C": [1.91, 1.92], "surface Ta": [2.72, 2.74]}, "height_over_the_clean_face's_outermost_heavy_atom_ang": 2.2, "binding_energy_eV": {"r²SCAN": 100.2, "RPBE": 100.24, "PBEsol": 100.29}, "shifts": [{"from": "free SiMe2(NMe2)2's Si bonded to 2 N and 2 C", "eV": {"r²SCAN": -0.6, "RPBE": -0.68, "PBEsol": -0.46}, "initial-state_part_in_r²SCAN_eV": 2.14, "final-state_part_in_r²SCAN_eV": -2.74}], "in_r²SCAN": {"bader_charge_without_and_with_the_hole_e": [1.52, 0.87], "species'_gain_of_bader_electrons_with_the_hole": 0.92, "correction_for_the_hole's_images_already_included_eV": -0.01}}, {"line": "N 1s", "atom": "N2", "which_is": "N in C2H6N, bonded to 2 C, and to 3 Ta of the surface", "atoms_like_it_with_itself": 1, "bond_lengths_ang": {"C": [1.48, 1.48], "surface Ta": [2.29, 2.34, 2.35]}, "height_over_the_clean_face's_outermost_heavy_atom_ang": 1.6, "binding_energy_eV": {"r²SCAN": 399.37, "RPBE": 399.45, "PBEsol": 399.62}, "shifts": [{"from": "the substrate's own line", "eV": {"r²SCAN": 1.47, "RPBE": 1.43, "PBEsol": 1.4}, "initial-state_part_in_r²SCAN_eV": 1.22, "final-state_part_in_r²SCAN_eV": 0.25}, {"from": "free SiMe2(NMe2)2's N bonded to 2 C and Si", "eV": {"r²SCAN": 0.86, "RPBE": 0.78, "PBEsol": 0.97}, "initial-state_part_in_r²SCAN_eV": 3.89, "final-state_part_in_r²SCAN_eV": -3.03}], "in_r²SCAN": {"bader_charge_without_and_with_the_hole_e": [-1.32, -1.24], "species'_gain_of_bader_electrons_with_the_hole": 0.62, "correction_for_the_hole's_images_already_included_eV": 0.0}}, {"line": "C 1s", "atom": "C3", "which_is": "C in C2H6N, bonded to 3 H and N, and to Ta of the surface", "atoms_like_it_with_itself": 2, "bond_lengths_ang": {"H": [1.09, 1.09, 1.14], "N": [1.48], "surface Ta": [2.51]}, "height_over_the_clean_face's_outermost_heavy_atom_ang": 2.5, "binding_energy_eV": {"r²SCAN": 285.73, "RPBE": 285.74, "PBEsol": 285.75}, "shifts": [{"from": "free SiMe2(NMe2)2's C bonded to 3 H and N", "eV": {"r²SCAN": -0.16, "RPBE": -0.29, "PBEsol": -0.1}, "initial-state_part_in_r²SCAN_eV": 2.8, "final-state_part_in_r²SCAN_eV": -2.96}], "in_r²SCAN": {"bader_charge_without_and_with_the_hole_e": [0.19, -0.83], "species'_gain_of_bader_electrons_with_the_hole": 0.67, "range_of_the_like_atoms'_initial-state_shifts_from_this_one_eV": [0.0, 0.06], "correction_for_the_hole's_images_already_included_eV": -0.01}}, {"line": "N 1s", "atom": "N4", "which_is": "N in C4H12NSi, bonded to 2 C and Si, and to Ta of the surface", "atoms_like_it_with_itself": 1, "bond_lengths_ang": {"C": [1.46, 1.47], "Si": [1.85], "surface Ta": [2.3]}, "height_over_the_clean_face's_outermost_heavy_atom_ang": 2.4, "binding_energy_eV": {"r²SCAN": 399.04, "RPBE": 399.07, "PBEsol": 399.22}, "shifts": [{"from": "the substrate's own line", "eV": {"r²SCAN": 1.14, "RPBE": 1.05, "PBEsol": 0.99}, "initial-state_part_in_r²SCAN_eV": 0.36, "final-state_part_in_r²SCAN_eV": 0.78}, {"from": "free SiMe2(NMe2)2's N bonded to 2 C and Si", "eV": {"r²SCAN": 0.53, "RPBE": 0.4, "PBEsol": 0.56}, "initial-state_part_in_r²SCAN_eV": 3.03, "final-state_part_in_r²SCAN_eV": -2.5}], "in_r²SCAN": {"bader_charge_without_and_with_the_hole_e": [-1.49, -1.33], "species'_gain_of_bader_electrons_with_the_hole": 0.65, "correction_for_the_hole's_images_already_included_eV": -0.02}}, {"line": "C 1s", "atom": "C5", "which_is": "C in C4H12NSi, bonded to 3 H and Si, and to Ta of the surface", "atoms_like_it_with_itself": 1, "bond_lengths_ang": {"H": [1.09, 1.09, 1.13], "Si": [1.92], "surface Ta": [2.62]}, "height_over_the_clean_face's_outermost_heavy_atom_ang": 2.7, "binding_energy_eV": {"r²SCAN": 283.77, "RPBE": 283.83, "PBEsol": 283.88}, "shifts": [{"from": "free SiMe2(NMe2)2's C bonded to 3 H and Si", "eV": {"r²SCAN": -0.67, "RPBE": -0.79, "PBEsol": -0.59}, "initial-state_part_in_r²SCAN_eV": 2.23, "final-state_part_in_r²SCAN_eV": -2.9}], "in_r²SCAN": {"bader_charge_without_and_with_the_hole_e": [-0.74, -1.42], "species'_gain_of_bader_electrons_with_the_hole": 0.67, "correction_for_the_hole's_images_already_included_eV": -0.02}}, {"line": "C 1s", "atom": "C6", "which_is": "C in C4H12NSi, bonded to 3 H and N", "atoms_like_it_with_itself": 1, "bond_lengths_ang": {"H": [1.09, 1.1, 1.1], "N": [1.47]}, "height_over_the_clean_face's_outermost_heavy_atom_ang": 3.1, "binding_energy_eV": {"r²SCAN": 285.59, "RPBE": 285.55, "PBEsol": 285.53}, "shifts": [{"from": "free SiMe2(NMe2)2's C bonded to 3 H and N", "eV": {"r²SCAN": -0.3, "RPBE": -0.47, "PBEsol": -0.33}, "initial-state_part_in_r²SCAN_eV": 2.03, "final-state_part_in_r²SCAN_eV": -2.33}], "in_r²SCAN": {"bader_charge_without_and_with_the_hole_e": [0.27, -0.81], "species'_gain_of_bader_electrons_with_the_hole": 0.61, "correction_for_the_hole's_images_already_included_eV": -0.03}}, {"line": "C 1s", "atom": "C7", "which_is": "C in C4H12NSi, bonded to 3 H and N", "atoms_like_it_with_itself": 1, "bond_lengths_ang": {"H": [1.1, 1.1, 1.1], "N": [1.46]}, "height_over_the_clean_face's_outermost_heavy_atom_ang": 2.9, "binding_energy_eV": {"r²SCAN": 285.76, "RPBE": 285.68, "PBEsol": 285.65}, "shifts": [{"from": "free SiMe2(NMe2)2's C bonded to 3 H and N", "eV": {"r²SCAN": -0.14, "RPBE": -0.35, "PBEsol": -0.21}, "initial-state_part_in_r²SCAN_eV": 2.46, "final-state_part_in_r²SCAN_eV": -2.6}], "in_r²SCAN": {"bader_charge_without_and_with_the_hole_e": [0.36, -0.79], "species'_gain_of_bader_electrons_with_the_hole": 0.6, "correction_for_the_hole's_images_already_included_eV": -0.02}}, {"line": "C 1s", "atom": "C8", "which_is": "C in C4H12NSi, bonded to 3 H and Si", "atoms_like_it_with_itself": 1, "bond_lengths_ang": {"H": [1.09, 1.09, 1.1], "Si": [1.91]}, "height_over_the_clean_face's_outermost_heavy_atom_ang": 4.0, "doubt": "With a hole in every cell the work function is under 2 eV, so the species probably draws too many electrons. In one such test, putting the holes twice as far apart cut those by 30%, and the line by 0.11 eV.", "binding_energy_eV": {"r²SCAN": 284.43, "RPBE": 284.43, "PBEsol": 284.48}, "shifts": [{"from": "free SiMe2(NMe2)2's C bonded to 3 H and Si", "eV": {"r²SCAN": -0.01, "RPBE": -0.18, "PBEsol": 0.0}, "initial-state_part_in_r²SCAN_eV": 2.18, "final-state_part_in_r²SCAN_eV": -2.19}], "in_r²SCAN": {"bader_charge_without_and_with_the_hole_e": [-0.65, -1.35], "species'_gain_of_bader_electrons_with_the_hole": 0.75, "correction_for_the_hole's_images_already_included_eV": -0.07}}, {"line": "Ta 4f7/2", "atom": "Ta9", "which_is": "surface Ta bonded to H and 3 N, and to N and C of the species", "atoms_like_it_with_itself": 2, "bond_lengths_ang": {"H": [2.03], "N": [2.23, 2.24, 2.26], "species N": [2.34], "species C": [2.49]}, "height_over_the_clean_face's_outermost_heavy_atom_ang": 0.0, "binding_energy_eV": {"r²SCAN": 22.93, "RPBE": 22.86, "PBEsol": 22.85}, "shifts": [{"from": "the substrate's own line", "eV": {"r²SCAN": -0.59, "RPBE": -0.5, "PBEsol": -0.46}, "initial-state_part_in_r²SCAN_eV": -0.18, "final-state_part_in_r²SCAN_eV": -0.41}], "in_r²SCAN": {"bader_charge_without_and_with_the_hole_e": [0.97, 0.38], "correction_for_the_hole's_images_already_included_eV": 0.0}}, {"line": "Ta 4f7/2", "atom": "Ta10", "which_is": "surface Ta bonded to H and 3 N, and to C and Si of the species", "atoms_like_it_with_itself": 1, "bond_lengths_ang": {"H": [2.14], "N": [2.25, 2.27, 2.3], "species C": [2.62], "species Si": [2.72]}, "height_over_the_clean_face's_outermost_heavy_atom_ang": 0.1, "binding_energy_eV": {"r²SCAN": 22.72, "RPBE": 22.68, "PBEsol": 22.67}, "shifts": [{"from": "the substrate's own line", "eV": {"r²SCAN": -0.8, "RPBE": -0.69, "PBEsol": -0.64}, "initial-state_part_in_r²SCAN_eV": -0.41, "final-state_part_in_r²SCAN_eV": -0.39}], "in_r²SCAN": {"bader_charge_without_and_with_the_hole_e": [0.89, 0.25], "correction_for_the_hole's_images_already_included_eV": 0.0}}, {"line": "Ta 4f7/2", "atom": "Ta11", "which_is": "surface Ta bonded to 3 N, and to N and Si of the species", "atoms_like_it_with_itself": 1, "bond_lengths_ang": {"N": [2.26, 2.26, 2.3], "species N": [2.29], "species Si": [2.74]}, "height_over_the_clean_face's_outermost_heavy_atom_ang": 0.1, "binding_energy_eV": {"r²SCAN": 22.82, "RPBE": 22.76, "PBEsol": 22.75}, "shifts": [{"from": "the substrate's own line", "eV": {"r²SCAN": -0.71, "RPBE": -0.6, "PBEsol": -0.55}, "initial-state_part_in_r²SCAN_eV": -0.31, "final-state_part_in_r²SCAN_eV": -0.4}], "in_r²SCAN": {"bader_charge_without_and_with_the_hole_e": [1.08, 0.43], "correction_for_the_hole's_images_already_included_eV": 0.0}}, {"line": "Ta 4f7/2", "atom": "Ta12", "which_is": "surface Ta bonded to 3 N, and to N of the species", "atoms_like_it_with_itself": 1, "bond_lengths_ang": {"N": [2.28, 2.29, 2.3], "species N": [2.3]}, "height_over_the_clean_face's_outermost_heavy_atom_ang": 0.1, "binding_energy_eV": {"r²SCAN": 22.73, "RPBE": 22.68, "PBEsol": 22.67}, "shifts": [{"from": "the substrate's own line", "eV": {"r²SCAN": -0.79, "RPBE": -0.68, "PBEsol": -0.63}, "initial-state_part_in_r²SCAN_eV": -0.41, "final-state_part_in_r²SCAN_eV": -0.38}], "in_r²SCAN": {"bader_charge_without_and_with_the_hole_e": [1.02, 0.37], "correction_for_the_hole's_images_already_included_eV": 0.0}}], "agreement_of_the_functionals": {"shifts_whose_sign_they_agree_on": 13, "shifts_whose_sign_they_disagree_on": 0, "other_shifts_within_0.1_eV_of_zero_in_one_or_more": 1, "their_mean_span": "0.17 eV, or 27% of the shifts' mean size"}, "clean_face's_top_atoms'_binding_energies_in_r²SCAN_eV": ["Ta bonded to 3 N, 0.0 Å deep: 22.60", "N bonded to 6 Ta, 1.5 Å deep: 397.59", "Ta bonded to 6 N, 2.9 Å deep: 23.29"], "structure": {"about": "In Å, with z along the outward normal. The atoms with lines are numbered, and the rest of the species and the slab's nearest atoms follow.", "cell_ang": [[10.15, 0.0, 0.0], [-5.075, 8.79, 0.0], [0.0, 0.0, 24.0]], "atoms": ["Si1 0.00 0.00 0.00", "N2 -3.38 -0.10 -0.63", "C3 -3.70 1.07 0.21", "N4 1.07 -1.50 0.15", "C5 1.11 1.51 0.43", "C6 0.47 -2.62 0.89", "C7 2.43 -1.33 0.67", "C8 -0.84 -0.03 1.72", "Ta9 -4.26 -1.56 -2.23", "Ta10 0.82 1.43 -2.17", "Ta11 -1.68 -0.08 -2.16", "Ta12 0.83 -1.58 -2.14", "H 0.49 2.20 1.01", "H 1.95 1.17 1.04", "H 1.60 2.19 -0.33", "H -0.01 -0.13 2.44", "H -1.54 -0.83 1.93", "H -1.32 0.92 1.94", "H 3.02 -2.24 0.50", "H 2.95 -0.50 0.18", "H 2.41 -1.12 1.75", "H 1.01 -3.55 0.64", "H -0.57 -2.76 0.60", "H 0.53 -2.45 1.97", "C -3.70 -1.28 0.19", "H -3.75 2.06 -0.35", "H -2.88 1.28 0.89", "H -4.64 0.94 0.76", "H -2.87 -1.52 0.85", "H -3.77 -2.26 -0.39", "H -4.62 -1.14 0.76", "Ta -4.27 1.40 -2.22", "N -3.41 -0.08 -3.67", "N -5.93 -1.55 -3.71", "N -0.86 1.39 -3.68", "N -0.86 -1.55 -3.68", "N -3.41 -3.02 -3.72", "N 1.67 2.85 -3.71", "N 1.66 -3.01 -3.70", "N 1.67 -0.08 -3.68", "Ta -6.79 -0.08 -2.27", "Ta 3.35 2.86 -2.27", "Ta -4.25 -1.54 -5.12", "Ta -1.72 -3.07 -2.27", "Ta 3.36 -3.02 -2.27", "Ta -4.25 -4.46 -2.29", "Ta -1.73 2.92 -2.26", "Ta -1.71 -0.08 -5.09", "Ta 0.82 -4.50 -2.28", "Ta 0.82 1.38 -5.11", "Ta 0.82 -1.54 -5.10", "N 1.66 -5.93 -3.72"]}, "run_times": ["the ground state of a slab in VASP, in PBEsol and then RPBE and then r²SCAN (111 atoms): 2,275 s on 16 vCPUs (Intel Xeon).", "a core hole of a slab in VASP, in PBEsol and then RPBE and then r²SCAN, 12 runs (111 atoms): 1,636 to 3,766 s each on 16 vCPUs (AMD EPYC, Intel Xeon)."]}